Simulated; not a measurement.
{"formula": "TiRu3O8", "space_group": "Immm", "property": "barrier to an atom's migration", "of": {"atom": "O", "mechanism": "vacancy", "path": "the easiest that leads in all three directions"}, "method": {"name": "r²SCAN in a supercell, on paths from nudged elastic bands in the learned potential PET-OMat", "program": "The DFT code, with UPET 0.3.1 and ASE 3.30 for the paths"}, "notes": ["The barrier is the least energy, above the lowest form of one isolated vacancy, at which the hops that were found join into one network in three directions. The energy to make the vacancy, its binding to other defects, and zero-point motion are left out.", "The supercell has 48 atoms and repeats every 8.8 Å, with the crystal's lattice held. The vacancy is neutral, since the crystal comes out as a metal. If the real one has a gap, its vacancy may be charged, and have another barrier.", "The potential's own values and the size corrections come from structures that the learned potential PET-OMat relaxed and DFT didn't. The potential was trained on PBE.", "Each energy has its own size correction, for the strain between the defect and its periodic copies, which the potential finds in a cell of 288 atoms.", "PET-OMat takes no spins as input, and learned mostly from parallel ones.", "An element's sites are numbered in the order in which the structure lists them.", "Fixed settings of the search for hops, unless a run says otherwise: BFGS relaxes the defect's forms to 0.015 eV/Å or for 150 steps, whichever comes first. A band starts with 5 to 9 images between its ends, and has springs of 1 eV/Å² and the improved tangent. FIRE moves it to 0.3 eV/Å or for 25 steps, and then, with its top image climbing and looser limits for the others, to 0.04 eV/Å or for 80 steps. A band that passes a resting place is split there. A top image that hasn't settled is then moved on its own, by BFGS. A hop is given up if its ends relax to other places, if over 0.12 eV/Å is left on its top image, or if an atom jumps over 2.2 Å between images. In a larger cell BFGS relaxes each form and saddle to 0.01 eV/Å or for 110 steps, with a saddle kept from moving along its band. Any band still running 120 minutes into the search is stopped, and so is any relaxation at 180 minutes.", "Fixed settings of DFT's correction of a hop: it takes up to 10 quasi-Newton steps, which start from the potential's force constants and move no atom over 0.2 Å. They end once the next is predicted to change the energy by under 0.02 eV, or 0.06 after the last that is allowed, and that change is added. A saddle whose first forces reach 0.15 eV/Å (rms) is also tested by a step off it, if any step is left.", "The remaining notes are on the crystal's structure and ground state.", "Without a U, r²SCAN can turn an insulating oxide or halide with moments into a metal.", "r²SCAN can give a metal moments that are too large, or that the real one lacks, and can choose the wrong order."], "caution": "Some of these results are doubtful; see the notes after them.", "values": {"barrier_in_all_three_directions_eV": 1.83, "hops_calculated_in_DFT": [{"between": "O1 and O3", "length_Å": 2.79, "saddle_above_the_lowest_form_eV": 1.76}, {"between": "O1 and O3", "length_Å": 2.8, "saddle_above_the_lowest_form_eV": 1.83}], "neighbours_of_the_moving_atom": {"at_the_limiting_saddle": "1 Ti at 1.81 Å and 1 Ru at 2.05 Å", "nearest_other_atom_there": "O at 2.49 Å", "nearest_Ti_there_had_they_not_moved": "1.60 Å", "nearest_Ti_when_it_is_on_its_lattice_site": "1 at 1.93 Å"}, "size_correction_in_the_barrier_eV": 0.09, "by_the_learned_potential_alone": {"barrier_in_all_three_directions_eV": 1.69, "energies_along_the_limiting_hop_without_size_correction_eV": [0.02, 0.06, 0.69, 1.38, 1.6, 0.78, 0.52], "limiting_hop_bows_by_Å": 0.2}}, "structure": {"cell": {"a": 5.901, "b": 6.562, "c": 6.548}, "sites": [["Ti", "2a", 0, 0, 0], ["Ru", "2b", 0, 0.5, 0.5], ["Ru", "4f", 0.2579, 0.5, 0], ["O", "4g", 0, 0.3082, 0], ["O", "4h", 0, 0.2101, 0.5], ["O", "8m", 0.2402, 0, 0.2002]], "relaxed_in": "r²SCAN", "starting_structure": "an ordered model of a disordered alloy, made by putting other elements into a structure from the Materials Project or the Crystallography Open Database and relaxing it with the learned potential PET-OMat"}, "ground_state": {"method": "r²SCAN", "program": "dft", "energy_above_hull_meV_per_atom": 43, "magnetic_order": "antiferromagnetic", "kind_of_order_is_decided_in_this_method": false}, "notes_on_the_results": {"notes": ["In PET-OMat the perfect supercell is slightly unstable: relaxed from small random shifts, its atoms end up to 0.12 Å from their sites, and its energy falls by 2.2 meV per atom, or 0.11 eV in all. The hops are those of the distorted supercell, with one of each kind standing for the rest, though sites that should be alike differ by 0.03 eV.", "As the potential relaxes it, without DFT, the vacancy is lowest at O1. It is 0.45 eV higher at O2 and 0.46 eV higher at O3.", "The supercell's net moment is 0.3 μB with the vacancy at rest, and 0.3 at the saddle. Each was started from one pattern of spins, and other states of the spins or orbitals, which weren't searched, could shift the barrier.", "On the potential's vacancy and saddle, r²SCAN found forces of 0.42 eV/Å (rms). Relaxing them in r²SCAN moved atoms by up to 0.18 Å. That took 4 steps for the vacancy and 4 steps for the saddle.", "The easiest path, which crosses the crystal along b, takes 1.74 eV without a size correction, by a calculation that rests partly on structures which only the potential relaxed.", "In the supercell the potential has 1.60 eV for the saddle that limits its own easiest path, and on the same structures, with no atom moved, a second potential, MACE-MPA-0, has 1.55 eV.", "The search follows a limited number of forms and hops, and can miss a lower path. Of 17 candidate hops, 8 were followed to a saddle.", "The remaining notes are on the crystal's structure and ground state.", "The magnetic order is undecided, since the lowest states are too close to rank with confidence.", "The ground state leaves out spin–orbit coupling, which is strong on Ru, and can change or remove the moments, and with them the order and any gap."]}, "run_times": {"this_property": ["The learned potential PET-OMat, relaxations and nudged elastic bands for a vacancy's hops (47 atoms, at least 8 paths, minima and saddles relaxed again with 287 atoms): 5.5 min on 16 vCPUs (AMD EPYC).", "The learned potential PET-OMat, finite-difference Hessian to precondition DFT's steps, 3 runs (47 atoms): 29 to 32 s each on 4 vCPUs (AMD EPYC), summing to 92 s.", "r²SCAN single point, 17 runs (47 atoms, 5×5×5 k-mesh, spin-polarised): 3.0 to 5.4 min each on 16 vCPUs (AMD EPYC), summing to 61 min.", "Together these used 18 vCPU-hours."]}}